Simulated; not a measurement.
{"formula": "Li2TlHgF8", "space_group": "I-4m2", "property": "band gap", "method": {"name": "HSE06, without phonons or spin–orbit coupling, but for the values that name the coupling", "program": "dft", "known_error": "We have no test on such magnets, and in our tests on 44 magnetic insulators of 3d metals HSE06 missed the measured gap by 0.7 eV on average."}, "notes": ["Whether the gap is direct is judged in the zone of the magnetic cell, which is twice as large as the crystal's primitive cell and folds its bands.", "That is with the moments along c, and is only an estimate, since a magnet's band edges may be other states in the two methods.", "The remaining notes are on the crystal's structure and ground state.", "r²SCAN can choose the wrong magnetic order, or give one to a crystal that really has none."], "structure": {"cell": {"a": 6.756, "c": 6.965}, "sites": [["Li", "2a", 0, 0, 0], ["Li", "2c", 0, 0.5, 0.25], ["Tl", "2b", 0, 0, 0.5], ["Hg", "2d", 0, 0.5, 0.75], ["F", "8i", 0.1913, 0, 0.2002], ["F", "8i", 0.308, 0, 0.564]], "relaxed_in": "r²SCAN", "starting_structure": "a calculated one from the Alexandria database"}, "values": {"band_gap_eV": 1.81, "gap_type": "indirect", "least_direct_gap_eV": 1.87, "band_gap_with_spin_orbit_eV": 1.86, "sizes_of_the_largest_moments_within_atomic_spheres_μB": {"Hg": 0.36, "F": 0.15}}, "ground_state": {"method": "r²SCAN", "program": "dft", "energy_above_hull_meV_per_atom": 46, "band_gap_eV": 0.69, "band_gap_with_spin_orbit_eV": 0.73, "magnetic_order": "antiferromagnetic"}, "notes_on_the_results": {"notes": ["The gap with spin–orbit coupling is HSE06's, plus the 0.05 eV that the coupling adds to the gap in r²SCAN on this structure."]}, "run_times": {"this_property": ["HSE06 single point with band energies (24 atoms, 32 k-points, bands at 1 k-point, spin-polarised): 26 s on 16 vCPUs (AMD EPYC)."]}}